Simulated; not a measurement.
{"formula": "C8H7F3O6PbS", "space_group": "P-1", "property": "effective masses", "method": {"name": "r²SCAN+rVV10 without spin–orbit coupling or phonons, as the bare bands' conductivity masses, averaged over each edge's carriers at 300 K", "program": "The DFT code and BoltzTraP2 26.3.1"}, "notes": ["A carrier's mass is the harmonic mean over directions.", "The distance to the next band is the least at one k-point, among the states within 0.1 eV of the edge.", "A density-of-states mass gives the effective density of states at 300 K, and can lie under the conductivity mass where a band isn't parabolic.", "Coordinates of k are in the reciprocal axes of the conventional cell.", "The remaining notes are on the crystal's structure and ground state.", "In a crystal of molecules, the gap in r²SCAN+rVV10 was typically 35 to 45% narrower than by G₀W₀ in our tests."], "values": {"electron_mass_mₑ": 4.9, "electron_masses_by_direction_mₑ": {"at 7° from c": 3.7, "at 6° from the normal to the ac plane": 5.1, "at 5° from the normal to the bc plane": 6.9}, "electron_density_of_states_mass_mₑ": 4.0, "effective_density_of_conduction_states_at_300_K_per_cm3": 2e+20, "conduction_bottom_at": "zone-boundary point k = (0.5, 0.5, 0.5)", "distance_to_the_next_conduction_band_eV": 0.02, "hole_mass_mₑ": 10, "hole_masses_by_direction_mₑ": {"at 11° from [10−1]": 5.0, "at 19° from b": 16, "at 23° from [1−11]": 26}, "hole_density_of_states_mass_mₑ": 8.3, "effective_density_of_valence_states_at_300_K_per_cm3": 6e+20, "valence_top_at": "zone-boundary point k = (0.5, 0.5, 0)", "distance_to_the_next_valence_band_eV": 0.17}, "structure": {"cell": {"a": 7.513, "b": 7.965, "c": 9.864, "alpha": 84.66, "beta": 77.45, "gamma": 88.81}, "sites": [["Pb", "2i", 0.2267, 0.092, 0.0414], ["H", "2i", 0.0565, 1.0012, 0.6188], ["H", "2i", 0.1912, 0.8651, 0.4222], ["H", "2i", 0.3714, 0.4052, 0.9102], ["H", "2i", 0.3633, 0.3795, 0.4541], ["H", "2i", 0.3758, 0.2899, 0.2373], ["H", "2i", 0.4519, 0.6952, 0.3869], ["H", "2i", 0.5243, 0.2803, 0.851], ["C", "2i", -0.0153, 0.5438, 0.2772], ["C", "2i", 0.1806, 0.9312, 0.6246], ["C", "2i", 0.2325, 0.9429, 0.7522], ["C", "2i", 0.2607, 0.8499, 0.5083], ["C", "2i", 0.4017, 0.8747, 0.7871], ["C", "2i", 0.4147, 0.7482, 0.4865], ["C", "2i", 0.48, 0.2379, 0.29], ["C", "2i", 0.4739, 0.2931, 0.42], ["O", "2i", 0.0412, 0.6958, 0.0231], ["O", "2i", 0.1267, 0.0222, 0.8457], ["O", "2i", 0.2372, 0.768, 0.1782], ["O", "2i", 0.2718, 0.4963, 0.081], ["O", "2i", 0.3936, 0.3029, 0.8622], ["O", "2i", 0.4367, 0.9173, 0.9016], ["S", "2i", 0.1496, 0.6353, 0.1219], ["F", "2i", 0.1346, 0.5538, 0.7594], ["F", "2i", 0.1052, 0.3348, 0.6515], ["F", "2i", 0.0741, 0.4501, 0.3614]], "relaxed_in": "r²SCAN+rVV10", "starting_structure": "a measured one from the Crystallography Open Database"}, "ground_state": {"method": "r²SCAN+rVV10", "program": "dft", "energy_above_hull_meV_per_atom": 268, "magnetic_order": "none"}, "notes_on_the_results": {"notes": ["The remaining notes are on the crystal's structure and ground state.", "Its volume ends 6% smaller than in the measured structure from which it began. The calculation leaves out thermal and zero-point expansion."], "on_the_method": {"known_error": "We have no test on crystals of molecules or on bands as narrow as its electrons' and holes', whose masses depend strongly on the functional, and whose real carriers often hop as small polarons."}}, "run_times": {"this_property": ["r²SCAN+rVV10 single point with band energies, 5 runs (52 atoms, 18 k-points): from 15 s (bands at 40 k-points) to 43 s (bands at 320 k-points) on 16 vCPUs, summing to 2.7 min.", "BoltzTraP2, band interpolation and Boltzmann transport (52 atoms, 6 bands, 352 irreducible k-points): 4 s on 4 vCPUs (Intel Xeon).", "Together these used 43 vCPU-minutes."]}}